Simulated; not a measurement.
{"formula": "Cr2RuIr9", "space_group": "P4/mmm", "property": "electric field gradients and quadrupole couplings", "method": {"name": "r²SCAN", "program": "dft", "known_error": "These runs use the DFT code's usual PAW data, as the ground state did."}, "notes": ["The gradients are for atoms at rest. Vzz is the tensor's principal value of largest size. A coupling is the size of eQVzz/h, for the isotope's tabulated quadrupole moment Q (Stone, IAEA, INDC(NDS)-0833, 2021). A site's number counts its element's sites in the structure's order.", "Spin–orbit coupling is left out, which can move the gradients at and beside Ir. In our tests it moved some heavy elements' by next to nothing, and Bi's in Bi₂Se₃ by over half.", "The gradients are those of the magnetic state, whose order, uneven filling of the orbitals or slight distortion can give a site a gradient or an asymmetry that the structure's symmetry forbids. Where it makes a site's atoms differ, the largest is given. An NQR line leaves out the hyperfine field of that order, which would split it.", "The remaining notes are on the crystal's structure and ground state.", "r²SCAN puts the magnetic metals Cr, Fe and Co too low in energy beside many of their compounds, so one that has been made can seem unstable, most of all where that element is among its competing phases.", "r²SCAN can give a metal moments that are too large, or that the real one lacks, and can choose the wrong order."], "caution": "Some of these results are doubtful; see the notes after them.", "values": {"sites": {"Cr": {"Vzz_1e21_V_per_m2": -0.09, "asymmetry": 0.0, "isotope": "53Cr", "quadrupole_coupling_size_MHz": 0.323, "highest_NQR_line_MHz": 0.161}, "Ru": {"Vzz_1e21_V_per_m2": -0.43, "asymmetry": 0.0, "isotope": "101Ru", "quadrupole_coupling_size_MHz": 4.77, "highest_NQR_line_MHz": 1.43}, "Ir1": {"Vzz_1e21_V_per_m2": 1.23, "asymmetry": 0.0, "Vzz_axis": "along c", "isotope": "191Ir", "quadrupole_coupling_size_MHz": 24.3, "highest_NQR_line_MHz": 12.2}, "Ir2": {"Vzz_1e21_V_per_m2": -4.18, "asymmetry": 0.12, "Vzz_axis": "at right angles to c", "isotope": "191Ir", "quadrupole_coupling_size_MHz": 82.4, "highest_NQR_line_MHz": 41.3}, "Ir3": {"Vzz_1e21_V_per_m2": -5.17, "asymmetry": 0.0, "Vzz_axis": "along c", "isotope": "191Ir", "quadrupole_coupling_size_MHz": 102, "highest_NQR_line_MHz": 51.0}, "Ir4": {"Vzz_1e21_V_per_m2": -2.49, "asymmetry": 0.18, "Vzz_axis": "at right angles to c", "isotope": "191Ir", "quadrupole_coupling_size_MHz": 49.1, "highest_NQR_line_MHz": 24.7}}}, "structure": {"cell": {"a": 3.813, "c": 11.469}, "sites": [["Cr", "2g", 0, 0, 0.337], ["Ru", "1a", 0, 0, 0], ["Ir", "1c", 0.5, 0.5, 0], ["Ir", "2e", 0, 0.5, 0.5], ["Ir", "2h", 0.5, 0.5, 0.3333], ["Ir", "4i", 0, 0.5, 0.1665]], "relaxed_in": "r²SCAN", "starting_structure": "a calculated one from the Alexandria database"}, "ground_state": {"method": "r²SCAN", "program": "dft", "energy_above_hull_meV_per_atom": 5, "magnetic_order": "antiferromagnetic"}, "notes_on_the_results": {"notes": ["At Ir1, a coarser mesh of k-points changes the gradient by 14%.", "At Ir2, a coarser mesh of k-points changes the gradient by 8%.", "At Ir4, a coarser mesh of k-points changes the gradient by 13%.", "By Löwdin's projections in the DFT code, Ir2's d orbitals hold 7.87 electrons, and dxy + dx²−y² − (dxz + dyz)/2 − dz² is +0.06, with z along the axis of Vzz; Ir3's d orbitals hold 7.88 electrons, and dxy + dx²−y² − (dxz + dyz)/2 − dz² is +0.06, with z along the axis of Vzz; Ir4's d orbitals hold 7.86 electrons, and dxy + dx²−y² − (dxz + dyz)/2 − dz² is +0.04, with z along the axis of Vzz. These counts move charge from anions to cations, so they compare only between sites with like neighbours, and to about 0.03 electron. A positive imbalance makes Vzz more positive, but uneven p orbitals, which aren't counted, often outweigh it.", "The gradient at Ir1, Ir2, Ir3 and Ir4 is less sure than the known error says.", "At Cr and Ru, a coarser mesh of k-points may change the gradient by up to a quarter, or by 0.04 × 10²¹ V/m² where it is small."]}, "run_times": {"this_property": ["r²SCAN single point with electric field gradients (24 atoms, 576 k-points, spin-polarised): 4.7 min on 16 vCPUs (Intel Xeon).", "r²SCAN single point with electric field gradients on a coarser k-mesh as a check (24 atoms, 324 k-points, spin-polarised): 2.8 min on 16 vCPUs (Intel Xeon).", "r²SCAN single point (24 atoms, 324 k-points, spin-polarised): 81 s on 16 vCPUs (AMD EPYC).", "Together these used 2.4 vCPU-hours."]}}